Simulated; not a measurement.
{"formula": "RbSrPO4", "space_group": "Pnma", "property": "effective masses", "method": {"name": "r²SCAN without spin–orbit coupling or phonons, as the bare bands' conductivity masses, averaged over each edge's carriers at 300 K", "program": "The DFT code and BoltzTraP2 26.3.1", "known_error": "We have no test on bands as narrow as its holes', whose masses depend strongly on the functional, and whose real carriers often hop as small polarons, while in our tests the electrons' masses of 12 semiconductors were 8% off HSE06's."}, "notes": ["A carrier's mass is the harmonic mean over directions.", "The distance to the next band is the least at one k-point, among the states within 0.1 eV of the edge.", "The remaining notes are on the crystal's structure and ground state.", "The gap in r²SCAN is typically 20 to 30% too narrow, by our tests."], "caution": "The crystal's structure or ground state is in some doubt; see the notes after the results.", "structure": {"cell": {"a": 7.519, "b": 5.612, "c": 9.753}, "sites": [["Rb", "4c", 0.1499, 0.25, 0.0862], ["Sr", "4c", -0.0002, 0.25, 0.6947], ["P", "4c", 0.2233, 0.25, 0.4164], ["O", "4c", 0.0187, 0.25, 0.4238], ["O", "4c", 0.2989, 0.25, 0.5647], ["O", "8d", 0.2139, 0.5232, 0.8397]], "relaxed_in": "r²SCAN", "starting_structure": "a calculated one from the Materials Cloud three-dimensional crystals database, as copied in the data set Massive Atomic Diversity"}, "values": {"electron_mass_mₑ": 0.46, "electron_masses_by_direction_mₑ": {"along b": 0.44, "along c": 0.46, "along a": 0.48}, "electron_density_of_states_mass_mₑ": 0.45, "effective_density_of_conduction_states_at_300_K_per_cm3": 7.6e+18, "conduction_bottom_at": "Γ", "distance_to_the_next_conduction_band_eV": 1.06, "hole_mass_mₑ": 4.2, "hole_masses_by_direction_mₑ": {"along b": 3.1, "along a": 4.9, "along c": 5.5}, "hole_density_of_states_mass_mₑ": 3.9, "effective_density_of_valence_states_at_300_K_per_cm3": 2e+20, "valence_top_at": "Γ", "distance_to_the_next_valence_band_eV": 0.0}, "ground_state": {"method": "r²SCAN", "program": "dft", "energy_above_hull_meV_per_atom": 0, "magnetic_order": "none"}, "notes_on_the_results": {"notes": ["The remaining notes are on the crystal's structure and ground state.", "Learned potentials relaxed some other structures of this formula and put them higher, and DFT didn't calculate them, so one may still be lower."]}, "run_times": {"this_property": ["r²SCAN single point with band energies, 6 runs (28 atoms, 24 k-points): from 9 s (bands at 29 k-points) to 49 s (bands at 149 k-points) on 16 vCPUs (AMD EPYC), summing to 2.4 min.", "BoltzTraP2, band interpolation and Boltzmann transport (28 atoms, 11 bands, 297 irreducible k-points): 9 s on 4 vCPUs (AMD EPYC).", "Together these used 39 vCPU-minutes."]}}